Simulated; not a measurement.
{"formula": "Ca6ZrO8", "space_group": "Fm-3m", "property": "Seebeck coefficient against doping and temperature", "of": {"carriers": "holes"}, "method": {"name": "Boltzmann equation at a constant relaxation time, on HSE06's bands with spin–orbit coupling, as our own script fitted them to its levels and r²SCAN's", "program": "The DFT code and BoltzTraP2 26.3.1"}, "notes": ["BoltzTraP2 interpolated the bands from 38 k-points that symmetry leaves distinct, and misses further points near the edges by about 1 meV.", "Each mass is that of one parabolic band with as many holes and the same conductivity or Seebeck coefficient.", "While one sign of carrier conducts, the coefficient depends on how the relaxation time changes with energy, and not on its length. The second set of values has scattering in proportion to the density of states, which in doped crystals missed measurements by more, nearly always falling short, and sometimes had the wrong sign.", "Doping only moves the Fermi level in the static crystal's bands, which is crude at 10²¹ per cm³. Phonon drag and polarons are left out, and whether the crystal can be so doped or so heated isn't calculated.", "The remaining notes are on the crystal's structure and ground state.", "The gap in r²SCAN is typically 20 to 30% too narrow, by our tests."], "caution": "Some of these results are doubtful; see the notes after them.", "values": {"net_doping_per_cm3": [1e+18, 1e+19, 1e+20, 1e+21], "seebeck_coefficient_microvolt_per_K": {"300 K": [768, 570, 374, 192], "600 K": [845, 646, 448, 252], "900 K": [881, 683, 484, 286]}, "seebeck_coefficient_with_scattering_by_density_of_states_microvolt_per_K": {"300 K": [675, 477, 285, 131], "600 K": [799, 600, 403, 217], "900 K": [855, 657, 459, 265]}, "conductivity_over_relaxation_time_1e18_per_ohm_m_s": {"300 K": [0.006, 0.06, 0.59, 5.7], "600 K": [0.0051, 0.051, 0.5, 4.9], "900 K": [0.0044, 0.044, 0.44, 4.3]}, "fermi_level_below_the_valence_band_top_eV": {"300 K": [-0.16, -0.1, -0.04, 0.03], "600 K": [-0.38, -0.26, -0.14, -0.02], "900 K": [-0.63, -0.45, -0.27, -0.08]}, "conductivity_mass_in_electron_masses": {"300 K": [4.7, 4.7, 4.7, 4.9], "600 K": [5.6, 5.6, 5.6, 5.7], "900 K": [6.4, 6.4, 6.5, 6.6]}, "seebeck_mass_in_electron_masses": {"300 K": [8.4, 8.4, 8.5, 9.0], "600 K": [7.6, 7.6, 7.6, 7.4], "900 K": [6.7, 6.7, 6.7, 6.6]}, "highest_power_factor_over_relaxation_time_1e10_W_per_m_K2_s": {"300 K": 21, "600 K": 31, "900 K": 35}, "doping_at_that_power_factor_per_cm3": {"300 K": 1e+21, "600 K": 1e+21, "900 K": 1e+21}, "seebeck_coefficient_at_that_power_factor_microvolt_per_K": {"300 K": 192, "600 K": 252, "900 K": 286}, "gap_of_these_bands_eV": 5.73}, "structure": {"cell": {"a": 9.542}, "sites": [["Ca", "24d", 0, 0.25, 0.25], ["Zr", "4a", 0, 0, 0], ["O", "8c", 0.25, 0.25, 0.25], ["O", "24e", 0.2214, 0, 0]], "relaxed_in": "r²SCAN", "starting_structure": "a calculated one, made by putting other elements into a structure from the Materials Project or the Crystallography Open Database and relaxing it with the learned potential PET-OMat"}, "ground_state": {"method": "r²SCAN", "program": "dft", "energy_above_hull_meV_per_atom": 16, "magnetic_order": "none"}, "notes_on_the_results": {"notes": ["The bands are r²SCAN's, corrected by a fit to HSE06's own levels at 34 k-points. Near the edges the fit misses a point that is left out of it by about 1 meV, on average.", "The bands have a gap of 5.73 eV, against a gap of 4.61 eV in r²SCAN with spin–orbit coupling.", "Within 0.3 eV of their top, the valence bands have maxima at Γ (one valley, shared by 2 bands), at Γ (one valley, 0.06 eV lower), at X (3 valleys, 0.23 eV lower) and at X (3 valleys, 0.27 eV lower). Valleys with a barrier of under 15 meV between them count as one.", "The highest power factor is sought among the dopings of 10¹⁷ to 10²¹ per cm³ that give the coefficient the carriers' own sign, and leave the Fermi level within 0.5 eV of the gap. At 300, 600 and 900 K it is still rising at one of those limits."], "on_the_method": {"known_error": "In our only tests with gaps over 1 eV in r²SCAN, on three oxides and TiCoSb, whose gaps reach 2.2 eV, it fell short of all 14 measured coefficients, typically by a third."}}, "run_times": {"this_property": ["r²SCAN+SOC single point with band energies, 3 runs (15 atoms, 4×4×4 k-mesh): from 11 s (bands at 16 k-points) to 28 s (bands at 48 k-points) on 16 vCPUs (AMD EPYC), summing to 52 s.", "r²SCAN+SOC single point with band energies (15 atoms, 4×4×4 k-mesh, bands at 3 k-points): 24 s on 4 vCPUs (AMD EPYC).", "Gaussian-process model of a hybrid's correction to the bands, 3 runs: 2 s each on 4 vCPUs (AMD EPYC), summing to 6 s.", "HSE06+SOC single point with band energies, 2 runs (15 atoms, 16 k-points, light settings): 89 s (bands at 13 k-points) and 2.3 min (bands at 18 k-points) on 16 vCPUs (AMD EPYC).", "BoltzTraP2, band interpolation and Boltzmann transport (15 atoms, 17 bands, 38 irreducible k-points): 10 s on 4 vCPUs (AMD EPYC).", "BoltzTraP2, band interpolation and search for valleys (15 atoms, 17 bands, 38 irreducible k-points): 4 s on 4 vCPUs (AMD EPYC).", "Together these used 78 vCPU-minutes."]}}